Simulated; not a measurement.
{"formula": "RhCu3", "space_group": "Pm-3m", "property": "optical response and colour of a metal", "method": {"name": "r²SCAN", "program": "dft", "known_error": "In our tests on 21 metals, its reflectance near 633 nm missed the measured one by 4 percentage points in the median, but by 19 to 28 in copper, TiN and AuAl₂, and in an earlier test by 38 in VN."}, "notes": ["The spectrum is that of independent particles, without local fields or spin–orbit coupling. The free electrons' damping isn't calculated, but taken as 0.1 eV. The transitions between bands are smeared by 0.1 eV, and their lifetimes, which would smooth peaks and dips, are left out.", "A reflectance is a flat surface's at normal incidence, and the colour is that of its mirror reflection in daylight. They and ε are means over polarisations. The film is free-standing and has that mean ε, and the sunlight is AM1.5G. The sphere is far smaller than the wavelength, and a value for a range is a mean over photon energy. The dip is the lowest clear local minimum from 390 to 750 nm, and its place is only rough.", "r²SCAN puts the filled d bands of Cu too high, so any transitions from them begin too low, in a true metal by some tenths of an eV.", "The lowest plasmon is taken as the first energy at which ε₁ rises through zero with an ε₂ under 2, or under 5 if that zero is sharp."], "structure": {"cell": {"a": 3.647}, "sites": [["Rh", "1a", 0, 0, 0], ["Cu", "3c", 0, 0.5, 0.5]], "relaxed_in": "r²SCAN", "starting_structure": "a calculated one from the Open Quantum Materials Database"}, "values": {"unscreened_plasma_energy_of_free_electrons_eV": 5.13, "lowest_plasmon_eV": null, "interband_onset_eV": null, "reflectance_percent": {"450 nm": 54, "550 nm": 60, "633 nm": 64, "650 nm": 65}, "permittivity_at_633_nm": {"ε1": -9.3, "ε2": 18}, "dip_in_reflectance": {"wavelength_nm": 440, "reflectance_percent": 54}, "interband_ε2": {"0.5 eV": 111, "0.75 eV": 45, "1 eV": 39, "1.25 eV": 28, "1.5 eV": 22, "2 eV": 17, "3 eV": 14, "5 eV": 5.4}, "plasmonic_quality_−ε1/ε2_at_633_nm": 0.53, "colour_CIELAB": {"L*": 82, "a*": 1, "b*": 5, "C*": 5}, "sunlight_absorbed_by_an_opaque_piece_percent": 32, "daylight_through_a_10_nm_film_percent": 26, "absorption_of_a_small_sphere_in_water_um2_per_um3": {"400 to 700 nm": 17, "700 to 1350 nm": 4.3}, "mean_interband_ε2_from_800_to_2500_nm": 41}, "ground_state": {"method": "r²SCAN", "program": "dft", "energy_above_hull_meV_per_atom": 41, "magnetic_order": "none"}, "notes_on_the_results": {"notes": ["The mean ε₁ first rises through zero at 5.03 eV, but with an ε₂ of 5.7 that is too damped to count as a plasmon. The mean ε has no plasmon up to 24 eV.", "Up to 8 eV, the mean ε₂ of the transitions between bands has local peaks of 7.0 at 5.2 eV and 4.4 at 6.6 eV. It is already over 1 at 0.3 eV, the lowest energy that is looked at, so no onset is given.", "Between 0.5 and 5 eV, a small sphere of it in water absorbs with its most prominent peak at 4.64 eV, where its cross-section for each volume is 93 μm² per μm³ and ε is −2.0 + 4.9i. The sphere's plasmon needs ε₁ near −3.5 and a small ε₂.", "The remaining notes are on the crystal's structure and ground state.", "Another structure of this formula, one from Alexandria in space group Pnma, lies 31 meV per atom below the crystal."]}, "run_times": {"this_property": ["r²SCAN single point with independent-particle optics (4 atoms, 1,372 k-points, 60 bands, k·p interpolation between the k-points): 26 s on 4 vCPUs (Intel Xeon)."]}}